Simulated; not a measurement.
{"material": "amorphous La₀.₆B₀.₄O₁.₅ on monolayer WS₂", "family": "amorphous insulators on monolayer channels", "design": {"channel": "WS2", "host": "La", "guest": "B", "share": 0.4, "nitrogen": 0}, "what": "one periodic stack of amorphous La₀.₆B₀.₄O₁.₅ and monolayer WS₂, with two interfaces", "formula": "La28W12B18H8O73S24", "method": "A stack is periodic, with one perfect trigonal prismatic sheet of 12 formula units between the two faces of a film of the insulator. The film was melted and quenched alone by the learned potential PET-MAD, with every mass set to 25 u, and four hydrogens on each face, which extra anions balance (two H₂O in an oxide). Restraints kept it within 21 Å, the anions apart, and each hydrogen on an anion near its face. That potential, with D3's dispersion, laid the sheet on the film and set the stack's height. Then r²SCAN+rVV10 relaxed its atoms for up to about eight steps at Γ, and r²SCAN at one other k-point lined up the sheet and the film's middle by the potentials at their atoms. The insulator's edges are medians over 6 cells of the glass alone, which PET-MAD quenched and r²SCAN relaxed. They are from PBE0 with 1/ε∞ of exact exchange, in one snapshot of PET-MAD's zero-point and 300 K vibrations. The sheet is cut from the 2H crystal, as r²SCAN+rVV10 relaxes that. Its edges are the free sheet's in HSE06, each moved as spin–orbit coupling moves r²SCAN's. The code is our DFT code, but for the crystal, the spin–orbit shifts and the glass's ε∞, which are VASP's.", "check_against_measurements": {"summary": "This method failed its check, against 20 barriers for holes by photoemission on MoS₂ and WS₂ of one or more layers. A change of insulator was 1.31 eV off (root mean square), where 0.5 was allowed and predicting no change gives 1.28. The values were 1.0 eV off, and the worst, one each of TiO₂ and ZnO, 2.5 eV. Three changes of channel on silica were 0.95 eV off, against 0.57. Six conduction edges by internal photoemission were from 0.4 eV too low to 1.4 eV too high. These figures are from before hydrogen was tethered to the anions in the melt. The channel's gap, which the barrier for electrons subtracts, is unchecked, as are the density, the permittivity and the bonds.", "properties": {}}, "caveats": ["The barriers rest on the dipoles of the film's faces, which the potential and the assumed amount of hydrogen set, and the standard errors leave that out. The potential feels no long-range field, and nothing keeps a film unpolarised. So a stack's barriers are for the film's middle, between faces whose own can differ by 2 eV. An insulator that is grown on a sheet may meet it quite differently, and its screening of the sheet's gap isn't included.", "A stack has a gap if r²SCAN gives it over 0.3 eV at its one k-point. The others are averaged in, and the mean is unsound if they are the majority.", "By our own rule, a cell is partly crystallised if its cations' strongest Bragg peak is over half a perfect crystal's. Glassy ones have 0.15 to 0.4 of it, and some lie between.", "The hybrid's gaps of these glasses can miss those of real films by about 2 eV either way. Silica's is 9.9 eV against a measured 8.9 (Afanas'ev and Stesmans, 2000).", "The quick quench leaves defects in some films, such as molecules of water, or silicon with under four anions."], "this_stack": {"electron_barrier_ev": 3.127, "hole_barrier_ev": 1.19, "r2scan_gap_at_one_k_point_ev": 2.214}, "mean_of_all_stacks": {"electron_barrier_ev": 3.421, "hole_barrier_ev": 0.895, "percent_with_a_gap": 100.0}, "partly_crystallised": false, "strongest_bragg_peak_of_the_cations": 0.253, "closest_pair_across_without_hydrogen": {"atoms": "S–O", "angstrom": 2.75}, "hydrogens_on_no_anion": 0, "oxygens_with_two_or_more_hydrogens": 0, "quench_ps": 15.3, "structure_from_learned_potential": {"lattice_angstrom": [[10.97, 0.0, 0.0], [-5.485, 9.5, 0.0], [0.0, 0.0, 25.36]], "sites_fractional": [["W", 0.1644, 0.6636, 0.0666], ["S", 0.8312, 0.3317, 0.0061], ["S", 0.8297, 0.3293, 0.1292], ["W", 0.3309, 0.9986, 0.0654], ["S", 0.9958, 0.6619, 0.0065], ["S", 0.9993, 0.6659, 0.1286], ["W", 0.1636, 0.1631, 0.0663], ["S", 0.8319, 0.8303, 0.0037], ["S", 0.8309, 0.8311, 0.1276], ["W", 0.3306, 0.4973, 0.066], ["S", 0.9981, 0.1653, 0.0046], ["S", 0.9966, 0.1627, 0.1283], ["W", 0.4981, 0.8315, 0.0649], ["S", 0.1632, 0.4968, 0.0048], ["S", 0.1643, 0.4963, 0.1274], ["W", 0.4978, 0.3304, 0.0666], ["S", 0.1638, 0.9973, 0.004], ["S", 0.165, 0.9976, 0.1277], ["W", 0.6649, 0.6648, 0.0659], ["S", 0.3315, 0.3304, 0.0048], ["S", 0.3306, 0.3304, 0.1277], ["W", 0.8315, 0.9972, 0.0657], ["S", 0.4979, 0.6634, 0.0041], ["S", 0.4972, 0.6662, 0.1267], ["W", 0.6641, 0.164, 0.0664], ["S", 0.3292, 0.8291, 0.0044], ["S", 0.3336, 0.8341, 0.1263], ["W", 0.8304, 0.4966, 0.0678], ["S", 0.4991, 0.1656, 0.0042], ["S", 0.4967, 0.1628, 0.1276], ["W", 0.9983, 0.8319, 0.0664], ["S", 0.6651, 0.4969, 0.0054], ["S", 0.6633, 0.4982, 0.1283], ["W", 0.9968, 0.3298, 0.0669], ["S", 0.6654, 0.9991, 0.0038], ["S", 0.6637, 0.996, 0.1271], ["O", 0.5194, 0.268, 0.2473], ["B", 0.8654, 0.5902, 0.7312], ["O", 0.09, 0.937, 0.4424], ["O", 0.5762, 0.64, 0.3799], ["O", 0.8506, 0.9862, 0.5247], ["O", 0.4923, 0.6824, 0.8096], ["O", 0.7936, 0.4911, 0.4374], ["O", 0.0697, 0.3948, 0.6826], ["O", 0.1055, 0.1096, 0.2592], ["O", 0.8176, 0.0766, 0.7027], ["La", 0.4558, 0.0943, 0.3192], ["La", 0.7087, 0.7349, 0.5334], ["B", 0.358, 0.6134, 0.5846], ["O", 0.5834, 0.0003, 0.5612], ["B", 0.122, 0.994, 0.2597], ["O", 0.2426, 0.6337, 0.5692], ["O", 0.1203, 0.5405, 0.3354], ["O", 0.2178, 0.6666, 0.4563], ["O", 0.63, 0.2809, 0.3718], ["B", 0.0017, 0.1529, 0.8019], ["O", 0.5435, 0.5775, 0.2432], ["O", 0.0905, 0.3121, 0.3135], ["O", 0.9177, 0.4385, 0.5007], ["La", 0.1448, 0.4207, 0.4916], ["La", 0.3837, 0.5474, 0.7293], ["O", 0.5722, 0.3095, 0.6191], ["O", 0.4121, 0.3545, 0.7321], ["La", 0.6613, 0.1142, 0.8407], ["B", 0.1121, 0.9012, 0.3929], ["O", 0.1246, 0.2675, 0.783], ["La", 0.8069, 0.0837, 0.6019], ["O", 0.3158, 0.0078, 0.5228], ["O", 0.9035, 0.176, 0.8248], ["La", 0.9835, 0.8207, 0.8386], ["O", 0.3091, 0.5215, 0.2993], ["La", 0.4913, 0.7756, 0.2498], ["O", 0.8168, 0.5353, 0.6817], ["O", 0.0709, 0.5852, 0.6358], ["O", 0.6404, 0.5921, 0.6137], ["O", 0.7089, 0.8302, 0.624], ["O", 0.5887, 0.474, 0.5145], ["O", 0.1918, 0.8793, 0.7959], ["B", 0.8275, 0.399, 0.4587], ["O", 0.9229, 0.3498, 0.6058], ["La", 0.3496, 0.6477, 0.3839], ["O", 0.0404, 0.1921, 0.4568], ["O", 0.6115, 0.0476, 0.2512], ["La", 0.1519, 0.76, 0.2933], ["O", 0.838, 0.5006, 0.7722], ["La", 0.5306, 0.4041, 0.4241], ["O", 0.4887, 0.1596, 0.7923], ["O", 0.9792, 0.0183, 0.7918], ["B", 0.0218, 0.432, 0.6412], ["O", 0.6187, 0.6808, 0.698], ["O", 0.3926, 0.0406, 0.7127], ["O", 0.0053, 0.8585, 0.2683], ["O", 0.1232, 0.0067, 0.6966], ["B", 0.6339, 0.7616, 0.8166], ["B", 0.6356, 0.7368, 0.4196], ["O", 0.253, 0.0044, 0.2565], ["O", 0.7707, 0.7817, 0.4343], ["O", 0.9467, 0.7342, 0.7381], ["B", 0.1303, 0.0591, 0.646], ["O", 0.2162, 0.9903, 0.3609], ["O", 0.2979, 0.4336, 0.4241], ["B", 0.1872, 0.6812, 0.6082], ["B", 0.1661, 0.4561, 0.3137], ["O", 0.3855, 0.8337, 0.3195], ["La", 0.1703, 0.1899, 0.3834], ["O", 0.7436, 0.2176, 0.7503], ["La", 0.7976, 0.4866, 0.5874], ["O", 0.3875, 0.2875, 0.3422], ["La", 0.4461, 0.0648, 0.6138], ["O", 0.9195, 0.0169, 0.3599], ["O", 0.6576, 0.1351, 0.6651], ["O", 0.2464, 0.6865, 0.2265], ["O", 0.4652, 0.9581, 0.891], ["O", 0.3647, 0.5678, 0.6328], ["O", 0.0053, 0.0327, 0.6234], ["O", 0.729, 0.1317, 0.3595], ["O", 0.2526, 0.1225, 0.6168], ["O", 0.0715, 0.4882, 0.865], ["B", 0.6464, 0.6964, 0.6453], ["La", 0.82, 0.7817, 0.3307], ["B", 0.3671, 0.0765, 0.4736], ["O", 0.4748, 0.9378, 0.7787], ["La", 0.6092, 0.3323, 0.7165], ["La", 0.9965, 0.3959, 0.7681], ["La", 0.2517, 0.141, 0.7765], ["O", 0.814, 0.3427, 0.8867], ["O", 0.153, 0.055, 0.8665], ["B", 0.7364, 0.1377, 0.7071], ["O", 0.3459, 0.1884, 0.4628], ["La", 0.1807, 0.7996, 0.7129], ["O", 0.5663, 0.8005, 0.4427], ["La", 0.8651, 0.1101, 0.2849], ["B", 0.451, 0.0405, 0.7611], ["O", 0.0204, 0.7631, 0.3757], ["La", 0.8138, 0.0434, 0.4378], ["La", 0.0086, 0.6886, 0.4665], ["O", 0.7203, 0.8746, 0.2813], ["O", 0.6844, 0.8987, 0.8414], ["O", 0.116, 0.7565, 0.8924], ["La", 0.4168, 0.8528, 0.5025], ["La", 0.3024, 0.7567, 0.8395], ["La", 0.107, 0.0683, 0.5284], ["O", 0.1989, 0.3016, 0.5494], ["O", 0.4367, 0.0295, 0.4425], ["O", 0.9052, 0.7041, 0.5432], ["B", 0.7124, 0.2293, 0.3867], ["O", 0.4425, 0.6315, 0.5431], ["O", 0.784, 0.2667, 0.4363], ["O", 0.7387, 0.7383, 0.8024], ["La", 0.4234, 0.39, 0.5827], ["La", 0.8588, 0.8908, 0.7117], ["O", 0.2119, 0.625, 0.7597], ["O", 0.2516, 0.8181, 0.6195], ["B", 0.9451, 0.4164, 0.8801], ["La", 0.3443, 0.3342, 0.2602], ["H", 0.6148, 0.3445, 0.246], ["H", 0.6004, 0.0978, 0.222], ["H", 0.199, 0.6223, 0.1978], ["H", 0.6067, 0.5858, 0.2152], ["H", 0.7861, 0.9507, 0.8369], ["H", 0.4443, 0.9618, 0.9276], ["H", 0.0859, 0.7066, 0.9254], ["H", 0.2132, 0.0541, 0.894]]}, "structure_after_r2scan": {"lattice_angstrom": [[10.97, 0.0, 0.0], [-5.485, 9.5, 0.0], [0.0, 0.0, 25.36]], "sites_fractional": [["W", 0.0977, 0.6467, 0.0671], ["S", 0.7628, 0.3109, 0.0063], ["S", 0.7634, 0.3118, 0.13], ["W", 0.2632, 0.9799, 0.066], ["S", 0.9296, 0.645, 0.0056], ["S", 0.9311, 0.646, 0.1294], ["W", 0.0963, 0.1451, 0.0676], ["S", 0.7644, 0.813, 0.0053], ["S", 0.7633, 0.8112, 0.1296], ["W", 0.2636, 0.4793, 0.0671], ["S", 0.9298, 0.1453, 0.0057], ["S", 0.9303, 0.1453, 0.1301], ["W", 0.4295, 0.8125, 0.0668], ["S", 0.0961, 0.4784, 0.0055], ["S", 0.0971, 0.4798, 0.129], ["W", 0.4305, 0.3121, 0.0669], ["S", 0.0952, 0.9792, 0.0048], ["S", 0.0976, 0.9787, 0.1291], ["W", 0.5975, 0.6455, 0.0667], ["S", 0.2629, 0.3118, 0.0054], ["S", 0.2641, 0.3126, 0.129], ["W", 0.7639, 0.9787, 0.0679], ["S", 0.43, 0.6456, 0.0049], ["S", 0.4313, 0.6464, 0.1283], ["W", 0.5964, 0.1452, 0.0679], ["S", 0.2641, 0.8124, 0.0046], ["S", 0.2634, 0.8161, 0.1279], ["W", 0.7639, 0.4782, 0.0675], ["S", 0.432, 0.1467, 0.0047], ["S", 0.4281, 0.1445, 0.129], ["W", 0.9306, 0.8125, 0.0674], ["S", 0.5979, 0.4786, 0.005], ["S", 0.597, 0.4782, 0.1285], ["W", 0.9298, 0.3116, 0.0678], ["S", 0.5986, 0.9797, 0.0058], ["S", 0.5955, 0.977, 0.1292], ["O", 0.5536, 0.2739, 0.2475], ["B", 0.8941, 0.5973, 0.7354], ["O", 0.1093, 0.9408, 0.4403], ["O", 0.5967, 0.6468, 0.378], ["O", 0.8716, 0.9906, 0.5247], ["O", 0.4982, 0.6844, 0.809], ["O", 0.8166, 0.4995, 0.4398], ["O", 0.1156, 0.4102, 0.6808], ["O", 0.1222, 0.1163, 0.2548], ["O", 0.845, 0.1025, 0.7045], ["La", 0.4806, 0.0997, 0.3234], ["La", 0.7355, 0.7398, 0.5346], ["B", 0.3874, 0.6255, 0.5813], ["O", 0.6044, 0.0118, 0.5586], ["B", 0.1423, 0.0028, 0.2575], ["O", 0.2684, 0.6405, 0.5673], ["O", 0.1388, 0.5465, 0.3283], ["O", 0.2391, 0.671, 0.4542], ["O", 0.6584, 0.2953, 0.3718], ["B", 0.0099, 0.1566, 0.8037], ["O", 0.5591, 0.5795, 0.241], ["O", 0.1095, 0.3144, 0.3151], ["O", 0.9399, 0.4447, 0.5031], ["La", 0.1673, 0.4281, 0.4911], ["La", 0.3913, 0.5506, 0.726], ["O", 0.5934, 0.3166, 0.6193], ["O", 0.4187, 0.3574, 0.7308], ["La", 0.6703, 0.1195, 0.8396], ["B", 0.1331, 0.9025, 0.3914], ["O", 0.1342, 0.2715, 0.7856], ["La", 0.8231, 0.0866, 0.6023], ["O", 0.3364, 0.0139, 0.5197], ["O", 0.9097, 0.1798, 0.825], ["La", 0.9883, 0.8066, 0.8341], ["O", 0.3243, 0.5208, 0.2932], ["La", 0.5172, 0.7824, 0.2506], ["O", 0.8479, 0.5091, 0.692], ["O", 0.0956, 0.5902, 0.6338], ["O", 0.674, 0.5992, 0.6168], ["O", 0.7266, 0.8351, 0.6257], ["O", 0.6087, 0.4814, 0.5142], ["O", 0.2018, 0.8787, 0.793], ["B", 0.8501, 0.4066, 0.4608], ["O", 0.9491, 0.3514, 0.6086], ["La", 0.3664, 0.6478, 0.3814], ["O", 0.0613, 0.1977, 0.4575], ["O", 0.6387, 0.0551, 0.251], ["La", 0.1771, 0.7713, 0.2914], ["O", 0.9022, 0.5503, 0.7843], ["La", 0.555, 0.4144, 0.4248], ["O", 0.498, 0.1648, 0.7919], ["O", 0.9885, 0.0219, 0.7947], ["B", 0.0549, 0.4386, 0.6409], ["O", 0.6338, 0.6831, 0.6991], ["O", 0.4056, 0.0493, 0.7115], ["O", 0.0282, 0.8663, 0.2673], ["O", 0.1349, 0.0166, 0.6972], ["B", 0.6393, 0.7643, 0.8172], ["B", 0.6535, 0.7445, 0.4179], ["O", 0.2762, 0.019, 0.2543], ["O", 0.7863, 0.7855, 0.435], ["O", 0.9503, 0.7409, 0.7282], ["B", 0.1459, 0.0677, 0.6461], ["O", 0.2369, 0.9901, 0.3588], ["O", 0.3176, 0.4388, 0.4226], ["B", 0.2134, 0.6866, 0.6069], ["B", 0.1839, 0.4576, 0.3103], ["O", 0.4072, 0.8397, 0.3189], ["La", 0.1928, 0.1936, 0.3847], ["O", 0.7551, 0.2324, 0.7502], ["La", 0.8261, 0.4913, 0.5906], ["O", 0.4096, 0.2899, 0.3411], ["La", 0.4646, 0.0696, 0.6121], ["O", 0.939, 0.0195, 0.3604], ["O", 0.6697, 0.1364, 0.6653], ["O", 0.2703, 0.691, 0.2208], ["O", 0.4697, 0.9633, 0.8918], ["O", 0.3972, 0.5803, 0.6293], ["O", 0.0238, 0.0464, 0.6225], ["O", 0.7483, 0.1387, 0.3606], ["O", 0.269, 0.125, 0.6168], ["O", 0.0893, 0.4877, 0.8612], ["B", 0.6683, 0.7008, 0.647], ["La", 0.8447, 0.7875, 0.3325], ["B", 0.3879, 0.0844, 0.4708], ["O", 0.491, 0.9465, 0.7767], ["La", 0.6108, 0.3334, 0.7143], ["La", 0.0108, 0.4002, 0.7634], ["La", 0.2586, 0.1423, 0.7779], ["O", 0.8346, 0.3479, 0.8888], ["O", 0.1642, 0.0441, 0.8674], ["B", 0.7533, 0.1522, 0.7075], ["O", 0.3658, 0.1961, 0.4604], ["La", 0.1901, 0.8067, 0.7094], ["O", 0.5846, 0.8116, 0.4379], ["La", 0.886, 0.1144, 0.2866], ["B", 0.4628, 0.0469, 0.7599], ["O", 0.0418, 0.7636, 0.3746], ["La", 0.8341, 0.0485, 0.4386], ["La", 0.033, 0.6953, 0.4674], ["O", 0.7445, 0.8774, 0.2802], ["O", 0.6861, 0.8994, 0.8435], ["O", 0.1229, 0.7515, 0.893], ["La", 0.4407, 0.8617, 0.4995], ["La", 0.3144, 0.7593, 0.8357], ["La", 0.1296, 0.0779, 0.5285], ["O", 0.2274, 0.3123, 0.5477], ["O", 0.4583, 0.0399, 0.4387], ["O", 0.9311, 0.7068, 0.5453], ["B", 0.7371, 0.24, 0.3877], ["O", 0.4727, 0.647, 0.5397], ["O", 0.8076, 0.2753, 0.4375], ["O", 0.7467, 0.7438, 0.8036], ["La", 0.4481, 0.3997, 0.5829], ["La", 0.8688, 0.9032, 0.7142], ["O", 0.2277, 0.6358, 0.7557], ["O", 0.2782, 0.8236, 0.6184], ["B", 0.9639, 0.417, 0.8775], ["La", 0.3687, 0.3311, 0.2591], ["H", 0.6462, 0.3518, 0.2551], ["H", 0.6266, 0.1186, 0.228], ["H", 0.2309, 0.5907, 0.2247], ["H", 0.6372, 0.5951, 0.2191], ["H", 0.7885, 0.9498, 0.8417], ["H", 0.4156, 0.9828, 0.9167], ["H", 0.0867, 0.6714, 0.916], ["H", 0.2253, 0.0306, 0.891]]}, "definitions": "The barrier for holes is the channel's valence edge less the insulator's, and that for electrons is the insulator's conduction edge less the channel's. By our own rule, the glass's valence edge passes over one filled level for every 20 anions, which in oxides usually puts it 0.2 to 0.7 eV under the highest, and with nitrogen can put it further. Its conduction edge passes over up to as many empty levels that are spread over fewer than ten atoms.", "run_times": ["r²SCAN and HSE06 on the channel in our DFT code, 2 runs (3 to 12 atoms): 22 to 28 s each on 16 vCPUs (AMD EPYC, Intel Xeon).", "melt, quench and vibrations of the glass with PET-MAD, 6 runs (100 atoms): 2,052 to 2,520 s each on 4 vCPUs (AMD EPYC).", "r²SCAN relaxation of the glass in our DFT code, 6 runs (100 atoms): 241 to 827 s each on 16 vCPUs (AMD EPYC).", "levels of the glass in our DFT code, once with HSE06 and twice with dielectric-dependent PBE0, 6 runs (100 atoms): 228 to 467 s each on 16 vCPUs (AMD EPYC).", "melt and quench of the film with PET-MAD, 16 runs (127 atoms): 1,413 to 3,578 s each on 4 vCPUs (AMD EPYC).", "relaxation of the sheet on the film with PET-MAD and D3, 16 runs (163 atoms): 256 to 746 s each on 4 vCPUs (AMD EPYC, Intel Xeon).", "r²SCAN+rVV10 relaxation of the stack in our DFT code, 16 runs (163 atoms): 65 to 200 s each on 16 vCPUs (AMD EPYC)."]}